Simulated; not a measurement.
{"formula": "SrLa2O4", "space_group": "Fd-3m", "property": "point defect", "of": {"defect": "F on O's site"}, "method": {"name": "HSE06 supercell at one k-point, with the atoms held where r²SCAN left them after a search in PBEsol, and corrected for its size", "program": "VASP 6.6.1, with our DFT code for the band gap and the permittivities, and pydefect 0.10.1 for the correction"}, "notes": ["Charges from +1 to −1 were calculated, in a supercell of 56 atoms whose images lie 10.3 Å apart. There, at one mean-value k-point, away from Γ, VASP relaxed twelve defect structures with PBEsol, and then, with r²SCAN, the best at each charge that the defect held. A relaxation stops, often at its first step in the second functional, once it is predicted to gain under 4 meV more in the first or 8 meV in the second, and that gain is counted. One that runs out of steps may have up to 50 meV left. The size correction (after Kumagai and Oba) uses a static permittivity of 16.8.", "Only the nearest neighbours are listed, so longer bonds may be left out.", "The remaining notes are on the crystal's structure and ground state.", "The gap in r²SCAN is typically 20 to 30% too narrow, by our tests."], "caution": "Some of these results are doubtful; see the notes after them.", "structure": {"origin_choice": 2, "cell": {"a": 10.321}, "sites": [["Sr", "8a", 0.125, 0.125, 0.125], ["La", "16d", 0.5, 0.5, 0.5], ["O", "32e", 0.264, 0.264, 0.264]], "relaxed_in": "r²SCAN", "starting_structure": "a calculated one from the Materials Project"}, "values": {"host_band_gap_eV": 5.14, "stable_charges": null, "transition_levels": [{"charges": "+1/-1", "above_valence_band_eV": null, "below_conduction_band_eV": null}]}, "ground_state": {"method": "r²SCAN", "program": "our DFT code", "energy_above_hull_meV_per_atom": 72, "magnetic_order": "none"}, "notes_on_the_results": {"notes": ["VASP then ran HSE06 on two of the defect's structures and on the perfect cell, with the atoms held. Those are the states that were stable in r²SCAN or might become so, and the hybrid hasn't tested any other charge. The valence-band top is the perfect cell's highest level, moved by r²SCAN's step from its k-point to the true top, and the gap of 5.1 eV is HSE06's by our DFT code.", "As the Fermi level rises through the gap, the defect's charge seems to go from +1 to −1. (+1/−1) isn't settled: at a charge of 0, the search for a trapped electron found only one that has at most a quarter of its orbital on any one atom, and whose depth this method can't give. Such a carrier can still be a small polaron that one atom shares with its neighbours. By r²SCAN or r²SCAN+rVV10, with the self-interaction taken out, most that we examined had over two thirds of their orbital on seven atoms. Whatever that state's energy, the charges +1 and −1 cross 4.93 eV above the valence-band top and 0.21 eV below the conduction-band bottom, so the donor level is at least that deep. The charge of −1 may not be stable at all, since the state at a charge of 0 may lie lower.", "Counting from the valence-band top, the study from r²SCAN's energies, in the same gap, has (+1/−1) unsettled at 4.87 eV.", "At a charge of +1, it has 1 Sr at 2.50 Å and 3 La at 2.64 Å, where O had 3 La at 2.44 Å and 1 Sr at 2.48 Å. At a charge of −1, it has 2 Sr at 2.48 Å, 2 La at 2.57 Å and 2 O at 2.71 Å, where O had 3 La at 2.44 Å and 1 Sr at 2.48 Å (of which 1 La is now 4.33 Å away), and lies 1.7 Å off the site.", "Much of the conduction-band bottom lies on La, whose 4f levels r²SCAN misplaces, so the defect's levels are less sure than usual.", "HSE06 often makes so wide a gap too narrow, by a few tenths of an eV or, in the widest, by over 2 eV, so levels may lie further from one edge or both than is given, and one just inside the true gap may be missed.", "The remaining notes are on the crystal's structure and ground state.", "Another structure of this formula, one from the Materials Project in space group Pnma, lies 30 meV per atom below the crystal."], "on_the_method": {"known_error": "Twenty donors' levels were 0.13 eV from measured ones on average, but the eight deeper than 0.1 eV were 0.3 off and the worst 1.2."}}, "run_times": {"this_property": ["Our DFT code, r²SCAN single point (14 atoms, 4×4×4 k-mesh): 8 s on 4 vCPUs (AMD EPYC).", "Our DFT code, HSE06 single point with band energies (14 atoms, 3×3×3 k-mesh, bands at 2 k-points): 36 s on 16 vCPUs (AMD EPYC).", "Our DFT code, r²SCAN single point with band energies (14 atoms, 4×4×4 k-mesh, bands at 4 k-points): 10 s on 4 vCPUs (AMD EPYC).", "Our DFT code, r²SCAN DFPT Γ-point phonons, permittivity and Born charges with their ground state (14 atoms, 4×4×4 k-mesh, further k-points of its own for the field's response): 31 s on 16 vCPUs (AMD EPYC).", "pydefect, finite-size charge corrections, 16 runs: 1 to 3 s each on 4 vCPUs (AMD EPYC), summing to 37 s.", "Its runs, timed or not, include those on the perfect crystal, and the semilocal search for the defect's structures."]}}